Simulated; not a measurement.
{"formula": "NdH2I", "space_group": "R-3m", "property": "band gap", "method": {"name": "HSE06, without phonons or spin–orbit coupling, but for the values that name the coupling", "program": "our DFT code", "known_error": "In our tests on six semiconductors with 4f electrons in the core, HSE06's gap was narrower than the measured one, mostly an edge of absorption, by 0.35 eV on average and by up to 0.6."}, "notes": ["HSE06's band edges were sought on its k-mesh, at points where the ground state's bands lie at or near their edges, and where its own levels pointed to a narrower gap. So a place that symmetry doesn't fix is usually taken from those bands, and is only rough.", "Real 4f levels can lie within the gap, and absorb light below it.", "Coordinates of k are in the reciprocal axes of the conventional cell.", "The remaining notes are on the crystal's structure and ground state.", "Nd is calculated as trivalent, with its 4f electrons held in the core, so their moment and levels are left out. Its PAW file is pslibrary's, regenerated with an added f projector that was set by agreement with VASP.", "The ground state's values with spin–orbit coupling are our DFT code's without it, plus the changes that VASP finds in r²SCAN, since our DFT code can't add it with our PAW files that hold 4f electrons in the core."], "structure": {"cell": {"a": 3.997, "c": 33.717}, "sites": [["Nd", "6c", 0, 0, 0.1174], ["H", "6c", 0, 0, 0.1868], ["H", "6c", 0, 0, 0.4558], ["I", "6c", 0, 0, 0.2815]], "relaxed_in": "r²SCAN+rVV10", "starting_structure": "a calculated one from the Open Quantum Materials Database"}, "values": {"band_gap_eV": 2.37, "gap_type": "indirect", "valence_top_at": "Γ", "conduction_bottom_at": "near k = (0.1, 0.1, 0)", "least_direct_gap_eV": 2.66, "least_direct_gap_at": "Γ", "band_gap_with_spin_orbit_eV": 2.35, "least_direct_gap_with_spin_orbit_eV": 2.6}, "ground_state": {"method": "r²SCAN+rVV10", "program": "our DFT code", "energy_above_hull_meV_per_atom": 0, "band_gap_eV": 1.98, "band_gap_with_spin_orbit_eV": 1.96, "magnetic_order_without_4f_moments": "none"}, "notes_on_the_results": {"notes": ["The gap with spin–orbit coupling is HSE06's, less the 0.02 eV that the coupling takes from the gap in VASP's r²SCAN on this structure. That is only an estimate. The least direct gap with it is estimated in the same way. The coupling can't be added in our DFT code, since our PAW files with 4f electrons in the core are only scalar-relativistic."]}, "run_times": {"this_property": ["Our DFT code, HSE06 single point with band energies (8 atoms, 100 k-points, bands at 2 k-points): 54 s on 16 vCPUs (Intel Xeon)."]}}